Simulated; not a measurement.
{"formula": "Co2FeGe", "space_group": "Fm-3m", "property": "the formation energy and the cohesive energy", "method": {"name": "the RPA on formation and cohesion, starting from the crystal as relaxed in r²SCAN", "program": "VASP 6.6.1", "as_run": ["VASP calculated the energy by the RPA, with exact exchange, on r²SCAN's orbitals, for the structure that r²SCAN relaxed, and moved no atom."], "by_quantity": ["formation energy: RPA; from ferromagnetic hcp Co", "cohesive energy: RPA"], "in_general": "Exact exchange plus correlation in the random-phase approximation (RPA), on r²SCAN's orbitals, for the relaxed crystal, its elements and most free atoms, without vibrations. It takes metals and magnets. In our tests it missed 41 measured formation enthalpies by 0.05 eV per atom on average, and r²SCAN by 0.07. Twelve light insulators' cohesive energies were 0.1 to 0.4 eV per atom below the measurements in Goldzak et al. (2022). VASP gives the exchange and correlation energies. In a second check, our DFT code repeats them for the crystal and most elements, but no free atom. Our own scripts combine and extrapolate runs with several cutoffs, k-meshes, boxes and frozen cores.", "caveats": ["In our two tests on magnetic alloys the RPA was no surer than r²SCAN: both came within 0.02 eV per atom of CoPt's measured formation enthalpy, and bound FePt about 0.1 too strongly.", "The error is judged from the changes with the k-mesh and from tests against a second program. The cohesive energy's error also has an allowance for the free atoms, which is largest, and partly a guess, for an open d shell. Both errors leave out the RPA's own error.", "The RPA's orbitals, r²SCAN's and not PBEsol's, were chosen here partly because they matched measured energies and volumes slightly better, in tests that may have included this crystal."]}, "notes": ["VASP calculated the energy by the RPA, with exact exchange, on r²SCAN's orbitals, for the structure that r²SCAN relaxed, and moved no atom.", "In our two tests on magnetic alloys the RPA was no surer than r²SCAN: both came within 0.02 eV per atom of CoPt's measured formation enthalpy, and bound FePt about 0.1 too strongly.", "The energy of Co₂FeGe is raised by an estimated 0.04 eV per atom, in step with its pure elements' when their magnetism is taken from PBEsol's orbitals, which give truer moments.", "Each code has its own such shift, which cancels in a formation energy as far as the atoms keep their elements' moments.", "The exact exchange has a correction for the frozen outer core of Ge, from separate runs with and without those shells in the valence.", "The error is judged from the changes with the k-mesh and from tests against a second program. The cohesive energy's error also has an allowance for the free atoms, which is largest, and partly a guess, for an open d shell. Both errors leave out the RPA's own error. The calculations went as far as 125 k-points for Co₂FeGe, with reduced cutoffs on the finest mesh."], "structure": {"cell": {"a": 5.703}, "sites": [["Co", "8c", 0.25, 0.25, 0.25], ["Fe", "4a", 0, 0, 0], ["Ge", "4b", 0.5, 0.5, 0.5]], "relaxed_in": "r²SCAN", "starting_structure": "a calculated one from the Materials Project"}, "values": {"formation_energy_by_the_RPA_in_eV_per_atom": "-0.15 (from ferromagnetic hcp Co)", "cohesive_energy_by_the_RPA_in_eV_per_atom": 4.28}, "notes_on_the_results": {"notes": ["Formation energy by the RPA: −0.15 ± 0.06 eV per atom, from ferromagnetic hcp Co (space group P6_3/mmc), ferromagnetic bcc Fe (space group Im-3m) and Ge (space group Fd-3m), whose energies were found beforehand. r²SCAN makes the moments of metallic Co too large, so the magnetic part of its energy is the RPA's on PBEsol's orbitals, which in VASP raises the metal's energy by 0.09 eV for each Co atom. r²SCAN makes the moments of metallic Fe too large, so the magnetic part of its energy is the RPA's on PBEsol's orbitals, which in VASP raises the metal's energy by 0.03 eV for each Fe atom. Solid Co, Fe and Ge are as r²SCAN+rVV10 relaxed them.", "r²SCAN itself gives a formation energy of −0.205 eV per atom, from ferromagnetic fcc Co (space group Fm-3m, lower in r²SCAN than its usual form). From the RPA's forms of the elements it would give about −0.22.", "Cohesive energy by the RPA: 4.28 ± 0.35 eV per atom, from free atoms, without zero-point motion. For comparison, it gives 4.2 ± 0.6 for ferromagnetic hcp Co, 4.2 ± 0.6 for ferromagnetic bcc Fe and 3.87 for Ge, in eV per atom.", "r²SCAN itself gives a cohesive energy of 4.70 eV per atom. On the same structure as the RPA, exact exchange alone gives −2.8 eV per atom, so that without correlation the crystal wouldn't be bound.", "Co₂FeGe was run with spin, in the magnetic order that it was relaxed in, and r²SCAN's orbitals give it up to 3.1 μB on an atom."], "on_the_method": {"uncertainty_of_the_calculation": {"formation energy": "0.06 eV per atom", "cohesive energy": "0.35 eV per atom"}}}, "run_times": {"this_calculation": ["Choice of k-meshes: 1 s on 4 vCPUs (AMD EPYC).", "VASP, r²SCAN ground state, 2 runs (4 atoms, spin-polarised): 28 s (3×3×3 k-mesh) and 5.2 min (18×18×18 k-mesh) on 16 vCPUs (AMD EPYC).", "VASP, RPA@r²SCAN total energy with its ground state (4 atoms, 3×3×3 k-mesh, 460 eV cutoff, all bands, 307 eV response cutoff, spin-polarised): 4.6 min on 32 vCPUs (AMD EPYC).", "VASP, EXX@r²SCAN energy with its ground state, 2 runs (4 atoms, 3×3×3 k-mesh, spin-polarised): 48 to 49 s each on 16 vCPUs (AMD EPYC).", "VASP, RPA@r²SCAN total energy at reduced cutoffs with its ground state, 2 runs (4 atoms, 380 eV cutoff, bands to 220 eV, 150 eV response cutoff, spin-polarised): 1.7 min (3×3×3 k-mesh) and 6.1 min (4×4×4 k-mesh) on 16 vCPUs.", "VASP, RPA@r²SCAN total energy at reduced cutoffs with its ground state (4 atoms, 5×5×5 k-mesh, 380 eV cutoff, bands to 220 eV, 150 eV response cutoff, spin-polarised): 9.9 min on 32 vCPUs (AMD EPYC).", "Together these used 12 vCPU-hours."]}}